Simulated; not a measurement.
{"formula": "Pd7Se2", "space_group": "P2_1/c", "property": "lattice thermal conductivity", "of": {"temperature_K": 600}, "method": {"name": "the phonons' Boltzmann equation with three-phonon, four-phonon and isotope scattering but none by electrons, and wave-like tunnelling between branches, on forces from r²SCAN", "program": "The DFT code, phono3py 4.13 and FourPhonon 1.3, with our own scripts for the force constants", "known_error": "In our tests near 300 K, some in PBEsol, crystals that were too anharmonic for this method or had imaginary modes came out at 0.3 to 4 times the measured value."}, "notes": ["In r²SCAN the crystal has no gap, or one of under 0.1 eV. Heat that electrons carry, which is most of a good metal's, is left out, and so is their scattering of phonons. In our test, InAs, InSb and black phosphorus, whose calculated gaps are under 0.1 eV, came within 13% of their measured conductivities. Cu, TiC and θ-TaN came within 15% of the lattice's part in published calculations that have that scattering, but W was 4 times as high. Al was about 2 to 3.5 times as high as published even without it. TiN, HfN, TaC and NbC, which were checked for their high values, were 4 to 9 times as high as published lattice parts.", "An element's sites are numbered in the order in which the structure lists them.", "The supercells' electrons are smeared by 0.2 eV, which weakens any anomaly that comes from the Fermi surface.", "Wavevectors q are in the reciprocal axes of the conventional cell."], "caution": "Some of these results are doubtful; see the notes after them.", "values": {"conductivity_W_per_m_K": null}, "structure": {"cell": {"a": 5.596, "b": 5.372, "c": 9.485, "beta": 93.62}, "sites": [["Pd", "2a", 0, 0, 0], ["Pd", "4e", 0.0708, 0.1547, 0.2926], ["Pd", "4e", 0.2955, 0.0816, 0.5738], ["Pd", "4e", 0.4696, 0.5985, 0.6498], ["Se", "4e", 0.2733, 0.7281, 0.8787]], "relaxed_in": "r²SCAN", "starting_structure": "a measured one from the Crystallography Open Database"}, "ground_state": {"method": "r²SCAN", "program": "dft", "energy_above_hull_meV_per_atom": 17, "magnetic_order": "none"}, "notes_on_the_results": {"notes": ["The conductivity isn't settled, since in displacements as large as thermal motion's at 600 K the cubic forces are 38.7% of the harmonic ones, and we trust force constants of the lattice at rest only up to 30%. The fitted force constants give no imaginary phonon.", "Its phonons' widths are on average 17.8% of their frequencies, counting none as over 100%, where we trust this perturbation theory only up to 8%. The solution itself came to 0.59 W/(m K), as a mean over directions. That and the figures below may be far off, and count as no values. In our tests, crystals that were too anharmonic mostly came out at 0.4 to 0.9 times their measured conductivities, but CuI at 4 times. The force constants were fitted to the forces in 78 randomly displaced supercells, without the long-range forces of Born charges, which need a gap.", "By direction, the solution came to 0.58 W/(m K) along a, 0.68 along b and 0.51 along c.", "The heat capacity is 2.60 MJ/(m³ K). In displacements as large as classical thermal motion's, the cubic forces are 39% of the harmonic ones. The strongest bonds set that figure, which says little of a loosely held atom. Over all the modes, most of which carry little heat, the phonons' widths are on average 17.8% of their frequencies. Four-phonon collisions make 24% of the scattering of those that carry the heat.", "Half of the heat is carried by phonons below 35 cm⁻¹, and nine tenths below 110, in a spectrum that reaches 222. Half is carried by free paths of over 1.8 nm, in modes that hold 0.75% of the heat capacity. Half is carried by phonons that are faster than 1.5 km/s, and half by those that live longer than 0.94 ps. These medians follow whichever modes still carry the heat, so more scattering can raise them.", "By frequency, in steps of 20 cm⁻¹ from zero, the shares of the heat are 23, 32, 15, 10, 7, 5 and 3%, with 4% above 140. By branch, counted from the lowest at each wavevector, the first 6 carry 18, 21, 18, 3, 4 and 4%, and the other 48 together 32%.", "These are the 8 modes with the largest shares of the heat on this mesh of 405 wavevectors, each with its number of equivalent wavevectors, its frequency, speed and lifetime, and their joint share: branch 3 at q = (0, 1/9, 0), ×2, 29 cm⁻¹, 4.1 km/s, 3.9 ps, 4.8%; branch 3 at q = (1/9, 0, 0), ×2, 26 cm⁻¹, 3.8 km/s, 4.3 ps, 4.3%; branch 3 at q = (0, 0, 1/5), ×2, 28 cm⁻¹, 3.8 km/s, 3.8 ps, 4.2%; branch 1 at q = (0, 1/9, 0), ×2, 13 cm⁻¹, 1.7 km/s, 10 ps, 2.2%; branch 2 at q = (0, 0, 1/5), ×2, 13 cm⁻¹, 1.8 km/s, 9.6 ps, 2.2%; branch 2 at q = (1/9, 0, 0), ×2, 15 cm⁻¹, 2.2 km/s, 6.3 ps, 2.1%; branch 2 at q = (0, 1/9, 0), ×2, 16 cm⁻¹, 2.2 km/s, 5.5 ps, 2.0%; branch 2 at q = (1/9, 1/9, 0), ×4, 17 cm⁻¹, 1.7 km/s, 5.2 ps, 1.9%. The modes nearest Γ also stand for the longer waves that the mesh misses, so their shares, and those of the lowest frequencies, depend on the mesh. The four-phonon rates are sampled at random, so the lifetime and share of a mode that is scattered mostly that way can be far off.", "It would be 11% higher without four-phonon scattering, the same with one isotope of each element, and the same by relaxation times. Tunnelling between modes gives 69% of it, or 0.41 W/(m K), which is left out of the shares of the heat above. Our own correction for the longest sound waves, which phono3py's mesh samples poorly, gives 5% of the conductivity. In grains of 100 nm, whose walls scatter every phonon, it is 0.58 W/(m K), or 98% as much. Of the heat in those grains, tunnelling aside, half is carried below 38 cm⁻¹ and nine tenths below 113, and the lowest three branches carry 55%. With the bulk crystal's tunnelling, the conductivity within such a grain is 0.57 W/(m K) along a, 0.67 along b and 0.50 along c. Tunnelling isn't calculated again for the mean values without four-phonon scattering, with one isotope of each element and in grains, but is held at 0.41 W/(m K).", "By the fitted force constants, the lowest optical mode at Γ is 41 cm⁻¹, with 79% of its kinetic energy on Pd (36% on Pd4 and 30% on Pd1) and 21% on Se; and the lowest mode of the waves that double the cell, at q = (0, 0, 1/2), is 28 cm⁻¹, with 87% of its kinetic energy on Pd (31% on Pd3 and 29% on Pd4) and 13% on Se. Under 40 cm⁻¹ the fit can be off by tens of cm⁻¹, and can hide a weak instability.", "At 600 K its phonons are strongly damped. Heat then also shifts their frequencies, which is left out, and can change the value by a third or more.", "A separate calculation of its harmonic spectrum, by frozen waves, found no imaginary mode at its own wavevectors."]}, "run_times": {"this_property": ["Drawing of randomly displaced supercells: 2 s on 4 vCPUs (AMD EPYC).", "r²SCAN single point, 82 runs: from 48 s (54 atoms, 24 k-points) to 4.2 min (90 atoms, 24 k-points) on 16 vCPUs (AMD EPYC), summing to 2.3 h.", "phono3py and FourPhonon, phonon Boltzmann transport with three-phonon scattering and randomly sampled four-phonon processes, after a fit of force constants to given forces (18 atoms, 405 three-phonon q-points): 5.6 min on 16 vCPUs (AMD EPYC).", "Together these used 39 vCPU-hours."]}}